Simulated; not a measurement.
{"formula": "Cs3Rb2(O2)4", "space_group": "C2/m", "property": "magnetic ordering temperature, exchange couplings and magnons", "method": {"name": "r²SCAN linear response, with a classical Monte Carlo", "program": "The DFT code and UppASD 6.0.2", "known_error": "Our tests had too few crystals with such spins to give its error, but a weak ferromagnet's temperature can be over ten times too high."}, "notes": ["These values belong to the calculated collinear order, which may well not be the real one, and another order would have others.", "The spins are turned slightly, with all the electrons free to relax, and the energy is mapped on E = −Σ J e·e over pairs of unit vectors, so a positive J favours parallel spins.", "The response is on a k-mesh of 294 points, with 142 empty bands and a smearing of 0.1 eV.", "The Curie–Weiss temperature is much rougher than an ordering temperature, and can have the wrong sign where couplings compete.", "An element's sites are numbered as they come in the structure.", "The remaining notes are on the crystal's structure and ground state.", "r²SCAN+rVV10 can give a metal moments that are too large, or that the real one lacks, and can choose the wrong order."], "caution": "Some of these results are doubtful; see the notes after them.", "structure": {"cell": {"a": 10.908, "b": 9.541, "c": 7.984, "beta": 132.65}, "sites": [["Cs", "2a", 0, 0, 0], ["Cs", "4h", 0, 0.2696, 0.5], ["Rb", "4i", 0.3322, 0, 0.9573], ["O", "4i", 0.1626, 0, 0.495], ["O", "4i", 0.3161, 0, 0.5727], ["O", "8j", 0.1927, 0.2166, 0.0001]], "relaxed_in": "r²SCAN+rVV10", "starting_structure": "a calculated one from the Alexandria database"}, "values": {"curie_temperature_K": null}, "ground_state": {"method": "r²SCAN+rVV10", "program": "dft", "energy_above_hull_meV_per_atom": 45, "magnetic_order": "ferromagnetic", "kind_of_order_is_decided_in_this_method": false}, "notes_on_the_results": {"notes": ["None of the figures below is given as a value, since its spins lie on molecules or small clusters, whose atoms turn together, and the model takes each atom for a spin of its own.", "An oxide or a halide without a gap is often a false metal, whose couplings can be far from the real crystal's.", "In this calculation it is a metal. Its spins are O1 0.50, O2 0.49 and O3 0.25 μB, with what they induce around them.", "The chief couplings in meV, each with the first atom's number of such neighbours: O1–O2 +239.2 (1 at 1.33 Å); O3–O3 +56.6 (1 at 1.41 Å), +0.02 (1 at 4.13 Å); O1–O1 −0.07 (1 at 3.60 Å); O1–O3 +0.7 (2 at 3.76 Å); O2–O3 +0.35 (2 at 4.10 Å).", "All of one atom's couplings add up to: O1 +242, O2 +241, O3 +63.6 meV. The model fades them out between 7 and 14 Å, and each sum is of the faded ones, though the chief couplings are given whole.", "In the model this order is stable against every small turn, so no spiral, canting or other order lies lower.", "In a classical Monte Carlo (UppASD) it is disordered even at a twenty-fifth of the 926 K of mean field, so no ordering temperature or magnons are given. Its couplings of over a twentieth of the strongest join the spins only into small groups. The Curie–Weiss temperature is +793 K.", "The remaining notes are on the crystal's structure and ground state.", "The magnetic order is undecided, since the lowest states are too close to rank with confidence.", "The crystal's O₂ or O₃ groups have unpaired electrons, which r²SCAN+rVV10 spreads into a band. The superoxides of K, Rb and Cs are really insulators (Kováčik et al., 2012, arXiv:1206.1423), and this crystal may well be one too."]}, "run_times": {"this_property": ["r²SCAN single point (13 atoms, 60 k-points, spin-polarised, light settings): 24 s on 4 vCPUs (Intel Xeon).", "r²SCAN single point with exchange couplings (13 atoms, 294 k-points, spin-polarised): 50 min on 16 vCPUs (Intel Xeon).", "UppASD, classical Heisenberg Monte Carlo temperature scan with the model's ground state and spin waves (8 spins and 1,202 couplings per cell, supercells of some thousands of spins): 5 s on 16 vCPUs (AMD EPYC).", "Together these used 13 vCPU-hours."]}}